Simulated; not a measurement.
{"formula": "GaP", "space_group": "F-43m", "property": "a dopant's or impurity's charge states, levels and formation energy", "of": {"defect": "Pb on Ga's site"}, "series": ["Guests on Ga's site in GaP (F-43m)", "Pb on Ga's site in different crystals"], "results": {"r²SCAN": {"method": {"name": "r²SCAN supercell at one k-point, searched from several starting structures in PBEsol, corrected for its size, and set against HSE06's band edges, with the energies of the states that are stable or nearly so from a larger supercell of 128 atoms", "program": "VASP 6.6.1 for the supercells and the alignment of the band edges, and our DFT code for the host's permittivities, gap in HSE06 and competing phases, with our own scripts for the search, the relaxations and the size correction", "known_error": "As it's run here, 16 levels of single donors were 0.12 eV from measured ones on average, or 39% of their mean depth. It gave no value for 4 more, which may be the harder ones. The tests of the method as it's run here weren't blind: the calculation, and our rules for which values count, were refined after results on those cases had been seen, though nothing was fitted to them. With earlier builds and no larger supercell, a blind test missed our pass mark on 20 donors, whose depths were 0.15 eV from measured ones on average (75% of the mean depth). Formation energies were checked only for 8 interstitial 3d metals in Si, and were 0.43 eV (16%) from measured ones on average, and mostly too low.", "formation_energies": "They are VASP's, all raised by 0.01 eV, which is our DFT code's difference from it on single points at a charge of +1, each with its own elements. That is because VASP's PAW files here are lighter."}, "values": {"host_band_gap_in_HSE06_eV": 2.26, "stable_charges": null, "transition_levels": [{"charges": "+1/0", "above_valence_band_eV": null, "below_conduction_band_eV": null}, {"charges": "0/-1", "above_valence_band_eV": null, "below_conduction_band_eV": null}], "formation_energy_with_fermi_level_at_valence_band_top_eV": {"+1": 0.21, "0": null, "-1": 3.73}, "formation_energy_with_fermi_level_in_mid_gap_eV": null, "growth_for_these_energies": {"favours_the_defect": "most", "chemical_potentials_from_elements_at_0_K_eV": {"Pb": -0.04, "Ga": -1.0}, "in_equilibrium_with": ["solid Pb₃P₂ from Alexandria", "solid PbP₇ from the Materials Project"]}, "unpaired_electrons": {"+1": 0, "0": 1, "-1": 0}}, "bader_charges": {"method": "Bader's partition of r²SCAN's density in our DFT code, on VASP's structures and spins, in units of e. They are usually much smaller than formal charges.", "by_the_cell's_charge": {"+1": {"guest": 0.75, "atom_that_it_replaces": 0.92, "nearest_neighbours": [{"element": "P", "count": 4, "mean_charge": -0.81, "in_the_perfect_crystal": -0.92}]}, "−1": {"guest": 0.63, "atom_that_it_replaces": 0.92, "nearest_neighbours": [{"element": "P", "count": 4, "mean_charge": -0.92, "in_the_perfect_crystal": -0.92}]}}}, "second_code": {"method": "Our DFT code repeated the stable states in r²SCAN as single points on VASP's structures and spins, with its own PAW files and its own energies of the elements. It then searched each for a lower electronic state, with the spin free and the atoms held. The structures, the band edges, any change in a larger supercell and any hydrogen-like estimate are taken from the first calculation, so those aren't checked. For a localised carrier only the closed shell at its structure was repeated, since its energy is taken from that.", "search_by_charge": {"+1": "It found no state more than 0.05 eV lower.", "−1": "It found no state more than 0.05 eV lower."}}}, "HSE06": {"method": {"name": "HSE06 supercell at one k-point, with the atoms relaxed from where r²SCAN left them after a search in PBEsol, and corrected for its size, with r²SCAN's changes of energy in a larger supercell of 128 atoms", "program": "Our DFT code, after the semilocal runs in VASP 6.6.1, with our own scripts for the search, the relaxations and the size correction", "known_error": "As it's run here, 19 levels of single donors were 0.10 eV from measured ones on average, or 32% of their mean depth. It gave no value for 1 more, which may be the harder ones. The tests of the method as it's run here weren't blind: the calculation, and our rules for which values count, were refined after results on those cases had been seen, though nothing was fitted to them. With an earlier build of VASP, no larger supercell and the atoms held, a blind test missed our pass mark on 20 donors, whose depths were 0.13 eV from measured ones on average (59% of the mean depth)."}, "values": {"host_band_gap_eV": 2.26, "stable_charges": [1, 0, -1], "transition_levels": [{"charges": "+1/0", "above_valence_band_eV": 1.68, "below_conduction_band_eV": 0.58}, {"charges": "0/-1", "above_valence_band_eV": 1.96, "below_conduction_band_eV": 0.3}]}}, "DD-RSH-CAM": {"method": {"name": "DD-RSH-CAM supercell at one k-point, with the atoms relaxed from where r²SCAN left them after a search in PBEsol, and corrected for its size, with r²SCAN's changes of energy in a larger supercell of 128 atoms", "program": "Our DFT code, after the semilocal runs in VASP 6.6.1, with our own scripts for the search, the relaxations and the size correction", "known_error": "As it's run here, 20 levels of single donors were 0.15 eV from measured ones on average, or 50% of their mean depth, and mostly too deep. The tests of the method as it's run here weren't blind: the calculation, and our rules for which values count, were refined after results on those cases had been seen, though nothing was fitted to them. With an earlier build of VASP, no larger supercell and the atoms held, a blind test missed our pass mark on 17 donors, whose depths were 0.19 eV from measured ones on average (79% of the mean depth)."}, "values": {"host_band_gap_eV": 2.31, "stable_charges": [1, 0, -1], "transition_levels": [{"charges": "+1/0", "above_valence_band_eV": 1.77, "below_conduction_band_eV": 0.54}, {"charges": "0/-1", "above_valence_band_eV": 1.99, "below_conduction_band_eV": 0.32}]}}}, "formation_energy_from_the_elements_in_mid_gap": {"about": "The guest comes from its element at 0 K, and any atom that it replaces returns to its own, so no compound limits their chemical potentials. The Fermi level is in the middle of HSE06's gap, and each method has its own lowest charge there. The elements have r²SCAN's structures and magnetic orders in each method, but for weak moments and moves worth under 0.05 eV, and any change that r²SCAN found in a larger supercell is added in each. Unless it's noted otherwise, the r²SCAN and rev-vdW-DF2 values are VASP's, shifted by our DFT code's difference from it on single points in r²SCAN. The HSE06 value comes from the same code and supercells as its levels, with no dispersion forces. The rev-vdW-DF2 value comes from single points in VASP on r²SCAN's structures and spins, at each charge within 0.5 eV of the lowest in r²SCAN. HSE06's and rev-vdW-DF2's formation energies haven't been checked against measurements.", "r²SCAN": {"no_value": "It isn't settled in this method."}, "HSE06": {"program": "our DFT code", "charge": 1, "energy_eV": 2.36, "by_charge_with_fermi_level_at_valence_band_top_eV": {"+1": 1.23, "0": 2.9, "−1": 4.86}}, "rev-vdW-DF2": {"no_value": "It isn't settled in this method."}}, "explaining_quantities": {"about": "These are for the first supercell, and the charges that came out stable, except those whose energy is only an estimate. Each functional relaxes from the last one's structure, and stops once it's predicted to gain under 8 meV more (16 in r²SCAN, after its first step), so distances may be a few hundredths of an Å off its own minimum, or still the last one's. One k-point can split bonds that should be equal, by as much as 6% for a soft centre in a narrow gap, and so a splitting of that size doesn't show a real distortion. A guest's move off its site may be false too. Orbitals are Kohn–Sham ones at the supercell's one k-point, which misses the band edges, and count from that functional's own valence-band top with no correction for the cell's charge, so they aren't transition levels. The nearest atoms needn't all be bonded.", "host_band_edges_on_r²SCAN's_structure_with_the_mean_potentials_aligned": {"r²SCAN": {"valence_band_top_eV": 0.0, "conduction_band_bottom_eV": 1.85}, "HSE06": {"valence_band_top_eV": -0.25, "conduction_band_bottom_eV": 2.01}}, "host_static_permittivity_in_r²SCAN_principal_values": [11.4, 11.4, 11.4], "r²SCAN": {"moments_and_shares": "within VASP's atomic spheres", "nearest_atoms_of_the_replaced_atom_Å": {"P": [2.36, 2.36, 2.36, 2.36]}, "by_charge": {"+1": {"is_settled": false, "nearest_atoms_Å": {"P": [2.54, 2.55, 2.55, 2.55]}, "guest_off_its_site_Å": 0.06, "largest_move_of_a_host_atom_Å": 0.22, "the_cell's_moment_μB": 0, "highest_filled_orbital": {"eV": -0.16, "percent_on_the_guest": 1}, "lowest_empty_orbital": {"eV": 1.65, "percent_on_the_guest": 27}}, "0": {"is_settled": false, "nearest_atoms_Å": {"P": [2.61, 2.62, 2.62, 2.62]}, "guest_off_its_site_Å": 0.05, "largest_move_of_a_host_atom_Å": 0.28, "percent_of_the_trapped_carrier_on_the_guest": 26}, "-1": {"is_settled": false, "nearest_atoms_Å": {"P": [2.66, 2.66, 2.69, 2.95]}, "guest_off_its_site_Å": 0.56, "largest_move_of_a_host_atom_Å": 1.13, "the_cell's_moment_μB": 0, "highest_filled_orbital": {"eV": 1.0, "percent_on_the_guest": 18}, "lowest_empty_orbital": {"eV": 2.21, "percent_on_the_guest": 4}}}}, "HSE06": {"moments_and_shares": "Hirshfeld's and Voronoi's, in our DFT code", "nearest_atoms_of_the_replaced_atom_Å": {"P": [2.36, 2.36, 2.36, 2.36]}, "by_charge": {"+1": {"nearest_atoms_Å": {"P": [2.54, 2.54, 2.54, 2.54]}, "guest_off_its_site_Å": 0.06, "largest_move_of_a_host_atom_Å": 0.22, "the_cell's_moment_μB": 0, "highest_filled_orbital": {"eV": -0.22, "percent_on_the_guest": 1}, "lowest_empty_orbital": {"eV": 2.21, "percent_on_the_guest": 16}}, "0": {"nearest_atoms_Å": {"P": [2.6, 2.6, 2.6, 2.61]}, "guest_off_its_site_Å": 0.05, "largest_move_of_a_host_atom_Å": 0.27, "the_cell's_moment_μB": 1, "moment_on_the_guest_μB": 0.14, "highest_filled_orbital": {"eV": 1.59, "percent_on_the_guest": 16}, "lowest_empty_orbital": {"eV": 2.33, "percent_on_the_guest": 14}}, "-1": {"nearest_atoms_Å": {"P": [2.66, 2.67, 2.7, 2.94]}, "guest_off_its_site_Å": 0.59, "largest_move_of_a_host_atom_Å": 1.15, "the_cell's_moment_μB": 0, "highest_filled_orbital": {"eV": 1.08, "percent_on_the_guest": 12}, "lowest_empty_orbital": {"eV": 2.63, "percent_on_the_guest": 4}}}}, "DD-RSH-CAM": {"moments_and_shares": "Hirshfeld's and Voronoi's, in our DFT code", "nearest_atoms_of_the_replaced_atom_Å": {"P": [2.36, 2.36, 2.36, 2.36]}, "by_charge": {"+1": {"nearest_atoms_Å": {"P": [2.54, 2.54, 2.54, 2.54]}, "guest_off_its_site_Å": 0.07, "largest_move_of_a_host_atom_Å": 0.23, "the_cell's_moment_μB": 0, "highest_filled_orbital": {"eV": -0.22, "percent_on_the_guest": 1}, "lowest_empty_orbital": {"eV": 2.35, "percent_on_the_guest": 15}}, "0": {"nearest_atoms_Å": {"P": [2.59, 2.59, 2.6, 2.6]}, "guest_off_its_site_Å": 0.05, "largest_move_of_a_host_atom_Å": 0.26, "the_cell's_moment_μB": 1, "moment_on_the_guest_μB": 0.14, "highest_filled_orbital": {"eV": 1.64, "percent_on_the_guest": 16}, "lowest_empty_orbital": {"eV": 2.46, "percent_on_the_guest": 13}}, "-1": {"nearest_atoms_Å": {"P": [2.66, 2.66, 2.7, 2.93]}, "guest_off_its_site_Å": 0.61, "largest_move_of_a_host_atom_Å": 1.16, "the_cell's_moment_μB": 0, "highest_filled_orbital": {"eV": 1.1, "percent_on_the_guest": 12}, "lowest_empty_orbital": {"eV": 2.69, "percent_on_the_guest": 4}}}}}, "structure": {"host": {"relaxed_in": "r²SCAN", "relaxed_by": "our DFT code", "cell": {"a": 5.452}, "sites": [["Ga", "4a", 0, 0, 0], ["P", "4c", 0.25, 0.25, 0.25]], "starting_structure": "a measured one from the Crystallography Open Database"}, "defect_in_r²SCAN": {"supercell_vectors_Å": [[-8.178, 0.0, 8.178], [0.0, 8.178, 8.178], [-8.178, 8.178, 0.0]], "the_16_nearest_atoms_from_the_guest_by_charge_Å": {"+1, not settled": [["P", -1.49, 1.42, -1.49], ["P", 1.45, -1.51, -1.44], ["P", 1.5, 1.41, 1.5], ["P", -1.44, -1.51, 1.46], ["Ga", 0.02, 2.71, -2.77], ["Ga", -2.77, 2.71, 0.01], ["Ga", -0.01, 2.71, 2.77], ["Ga", 2.77, 2.71, -0.01], ["Ga", 2.76, -0.04, -2.75], ["Ga", -2.75, -0.04, 2.76], ["Ga", -2.76, -0.09, -2.76], ["Ga", 2.77, -0.09, 2.77], ["Ga", -2.74, -2.81, -0.02], ["Ga", -0.02, -2.81, -2.74], ["Ga", 2.75, -2.81, 0.03], ["Ga", 0.03, -2.81, 2.75]], "0, not settled": [["P", 1.48, 1.56, 1.49], ["P", 1.5, -1.48, -1.55], ["P", -1.56, -1.47, 1.51], ["P", -1.51, 1.53, -1.5], ["Ga", 2.73, -2.72, -0.02], ["Ga", -0.03, -2.72, 2.74], ["Ga", 2.72, 0.03, 2.73], ["Ga", -0.03, -2.72, -2.77], ["Ga", -2.78, -2.71, -0.01], ["Ga", -2.77, 0.02, -2.76], ["Ga", 2.74, 0.03, -2.79], ["Ga", 2.73, 2.8, -0.02], ["Ga", -0.04, 2.79, 2.74], ["Ga", -2.79, 0.03, 2.75], ["Ga", -0.01, 2.78, -2.76], ["Ga", -2.77, 2.78, -0.01]], "-1, not settled": [["P", -1.8, -1.65, 1.06], ["P", 1.07, -1.65, -1.8], ["P", -1.72, 1.16, -1.72], ["P", 1.64, 1.83, 1.63], ["Ga", 2.41, -0.21, 2.41], ["Ga", -0.4, 2.55, 2.43], ["Ga", 2.44, 2.55, -0.41], ["Ga", -0.4, -2.96, 2.37], ["Ga", 2.37, -2.96, -0.4], ["Ga", -3.12, -0.27, 2.37], ["Ga", 2.37, -0.27, -3.12], ["Ga", -3.07, 2.5, -0.37], ["Ga", -0.37, 2.5, -3.07], ["P", 0.99, -1.58, 3.7], ["P", 3.7, -1.59, 0.99], ["P", -1.76, 1.12, 3.72]]}}}, "notes": {"on all the methods": ["Charges from +1 to −1 were calculated, in a supercell of 54 atoms whose images lie 11.6 Å apart. There, at one mean-value k-point, away from Γ, VASP relaxed 33 defect structures with PBEsol, and then, with r²SCAN, the best at each charge that the defect held. A relaxation stops, often at its first step in the second functional, once it is predicted to gain under 4 meV more in the first or 8 meV in the second (16 after its first step), and that gain is counted. One that runs out of steps may have up to 50 meV left. The size correction (after Kumagai and Oba) uses a static permittivity of 11.4. Of the structures in PBEsol, 20 began from random distortions, at charges of +1, 0 and −1. Where PBEsol left other forms near the best there, the lowest few were relaxed in r²SCAN too. Last, two in PBEsol began from the best structure of a nearby charge. That stage found no clearly lower state that is counted.", "Spin–orbit coupling is left out, and could move a level in the 6p shell of Pb by half an eV or more, though hardly one in its 6s shell.", "Only the nearest neighbours are listed, so longer bonds may be left out.", "Every value leaves out spin–orbit coupling, which in r²SCAN narrows the host's gap by 0.03 eV (1%).", "The host was relaxed with its symmetry kept. On a coarser k-mesh that both codes took, VASP's gap with the supercell's PAW files differs from our DFT code's in HSE06 by +0.000 eV (+0.0%), and in DD-RSH-CAM by +0.011 eV (+0.5%).", "DD-RSH-CAM's share of exact exchange comes from the electronic permittivity in r²SCAN, and wasn't made self-consistent. Fitted to the screening in the random-phase approximation on r²SCAN's bands, its inverse range is 1.25 Å⁻¹.", "The search can still miss a lower structure. In 91 settled defects of a random sample, twelve further random starting structures at each charge that they held lowered the least energy at some Fermi level by over 0.1 eV in 11, in r²SCAN's first supercell. The median of those falls was 0.4 eV (17% of the gap), and the largest 1.9 eV. Counting unstable charges too, 27 of 424 states fell by over 0.1 eV. This record's values include no such further random structures.", "To scale any error here, 0.1 eV is 4.4% of this crystal's gap in HSE06. The tests and other runs of ours that the methods' notes cite mostly used earlier builds of the programs."], "on r²SCAN": ["Aligned by the mean electrostatic potential, HSE06's valence-band top lies 0.25 eV below r²SCAN's, and its conduction-band bottom 0.16 eV above r²SCAN's, whose gap is 1.85 eV with the supercell's settings. Unless it is said below, a deep level stays put while those edges move, so its depth changes by that edge's shift.", "With r²SCAN, VASP also relaxed the states that are stable or nearly so in a larger supercell, of 128 atoms whose images lie 15.4 Å apart, and corrected them likewise. That changed their energies by −0.02 eV at +1, −0.11 eV at 0, −0.10 eV at 0 with the electron trapped and −0.09 eV at −1. The results include those changes, while the structures and the relaxation that follows a capture are the first cell's. Any other charge takes the change of the nearest one that was repeated without a trapped carrier. Counting from the valence-band top, the first cell alone gave (+1/0) at 1.52 eV; (0/−1) unsettled at 2.07 eV. Not all of that is settled.", "The charges' crossing (+1/−1) lies 1.76 eV above the valence-band top.", "At a charge of +1, it has 4 P at 2.55 Å, where Ga had 4 P at 2.36 Å. At a charge of −1, it has 4 P at 2.66 to 2.95 Å, where Ga had 4 P at 2.36 Å, and lies 0.6 Å off the site, and one P atom has moved 1.1 Å away from the defect's site. At a charge of 0 the defect has the localised electron. 26% of its orbital is on one Pb, with 51% in all on four P nearby. The Pb's 4 bonds to P, of 2.55 Å, lengthen by 0.07 Å.", "The following capture's numbers are only for information, and aren't settled, since the energy of one of its two charges isn't. At a charge of 0 the defect can capture a hole from the valence-band top, which frees 1.45 eV. The atoms then move, by 2.0 amu^½ Å in mass-weighted distance, and give 0.25 eV to phonons, so the emission peaks at 1.20 eV. Of that relaxation, 0.04 eV is the correction for the cell's size, mostly for the ions' polarisation beyond it. The motion and its forces are only those within the cell. By the forces that set off that motion, the phonons' mean energy is 37 meV, and so the Huang–Rhys factor is 6.7. That makes the band 0.23 eV wide at half its height in the cold, and 0.29 eV at 300 K. The two states' parabolas cross 1.4 eV up, which is the classical barrier to capture without light. Any error in HSE06's gap passes into these energies.", "At a charge of 0 the electron is loosely trapped. In our tests such ones came out up to 1.1 eV deeper than in HSE06, so that charge's energy and levels aren't settled. That charge may be the lowest in mid-gap, so the energy there isn't settled.", "These numbers aren't settled, and are only for information. The charges that came out stable are +1, 0 and −1. With the Fermi level at the valence-band top, the formation energy came out at 1.66 eV at a charge of 0. A localised carrier's energy is from an orbital of the distorted cell without it, and moves with its band edge from r²SCAN to HSE06. Counted from the valence-band top, the runs put the level (+1/0) at 1.45 eV and the level (0/−1) at 2.07 eV. In mid-gap the formation energy came out at 1.34 eV.", "The chemical potentials rest on energies at 0 K in r²SCAN, by our DFT code, of the elements, the host and any competing phases, each relaxed within its symmetry and searched for lower magnetic states in small cells. Those phases were picked from lists of known and predicted crystals by earlier calculations and learned potentials' estimates, so one may have been missed. Unmeasured cells that seem to be only the host with a little of the guest weren't counted.", "The potentials depend on a compound of which our lists have no measured structure. If it isn't really so stable, the defect would usually cost less."], "on HSE06": ["Our DFT code then relaxed the perfect cell and four of the defect's structures in HSE06, on the same lattice. The perfect cell's atoms hardly moved. The valence-band top is the perfect cell's highest level, moved by HSE06's step from its k-point to the true top, and the gap of 2.3 eV is HSE06's by our DFT code.", "At each structure's end our DFT code searched for a lower electronic state, with the net spin free. The atoms were held in that search, so it can miss a state that is lower only once they have moved. For the states that count it found none more than 0.03 eV lower.", "With r²SCAN, VASP also relaxed the states that are stable or nearly so in a larger supercell, of 128 atoms whose images lie 15.4 Å apart, and corrected them likewise. That changed their energies by −0.02 eV at +1, −0.10 eV at 0 and −0.09 eV at −1. HSE06 wasn't run in that cell, and its energies at those charges are given the same changes. Any other charge takes the change of the nearest one that was repeated without a trapped carrier. Where its own electron is spread and not trapped, that state takes the change of the one without it.", "Counting from the valence-band top, the study from r²SCAN's energies, in the same gap, has (+1/0) at 1.45 eV; (0/−1) unsettled at 2.07 eV. That study's energy at a charge of 0 isn't plain r²SCAN's, whose self-interaction tends to spread a carrier. The trapped electron's energy is taken from its orbital, as calculated in the same structure without that carrier. Not all of that study's levels are settled.", "At a charge of +1, it has 4 P at 2.54 Å, where Ga had 4 P at 2.36 Å. At a charge of 0, with one unpaired electron and 69% of the atoms' spin on four P and one Pb, it has 4 P at 2.60 Å, where Ga had 4 P at 2.36 Å. At a charge of −1, it has 4 P at 2.66 to 2.94 Å, where Ga had 4 P at 2.36 Å, and lies 0.6 Å off the site, and one P atom has moved 1.2 Å away from the defect's site.", "The defect's own relaxation in HSE06 gained 0.00 eV at +1, 0.00 eV at 0 and 0.01 eV at −1. With self-interaction taken out, the study in r²SCAN traps an electron 0.81 eV from the conduction-band bottom, at a charge of 0. Methods can differ by half an eV or more on such a carrier, even on one structure.", "Of that relaxation, 0.04 eV is the correction for the cell's size, mostly for the ions' polarisation beyond it. The motion and its forces are only those within the cell. By the forces that set off that motion, the phonons' mean energy is 38 meV, and so the Huang–Rhys factor is 6.3. That makes the band 0.22 eV wide at half its height in the cold, and 0.28 eV at 300 K. The two states' parabolas cross 2.2 eV up, which is the classical barrier to capture without light. Any error in HSE06's gap passes into these energies. Stiff modes rule the phonons' mean energy, so the Huang–Rhys factor is a lower bound. This hybrid's light, as it's calculated here, wasn't checked against measurement."], "on DD-RSH-CAM": ["Our DFT code then relaxed the perfect cell and four of the defect's structures in DD-RSH-CAM, on the same lattice. The perfect cell's atoms hardly moved. The valence-band top is the perfect cell's highest level, moved by DD-RSH-CAM's step from its k-point to the true top, and the gap of 2.3 eV is DD-RSH-CAM's by our DFT code. DD-RSH-CAM's share of exact exchange falls from 100% at short range to 11% at long range, which is the inverse of the crystal's electronic permittivity, and is half way between at 0.4 Å.", "At each structure's end our DFT code searched for a lower electronic state, with the net spin free. The atoms were held in that search, so it can miss a state that is lower only once they have moved. For the states that count it found none more than 0.03 eV lower.", "With r²SCAN, VASP also relaxed the states that are stable or nearly so in a larger supercell, of 128 atoms whose images lie 15.4 Å apart, and corrected them likewise. That changed their energies by −0.02 eV at +1, −0.10 eV at 0 and −0.09 eV at −1. DD-RSH-CAM wasn't run in that cell, and its energies at those charges are given the same changes. Any other charge takes the change of the nearest one that was repeated without a trapped carrier. Where its own electron is spread and not trapped, that state takes the change of the one without it.", "Counting from the valence-band top, the study from r²SCAN's energies, in HSE06's gap of 2.3 eV, has (+1/0) at 1.45 eV; (0/−1) unsettled at 2.07 eV. That puts (+1/0) 0.81 eV below HSE06's conduction-band bottom. That study's energy at a charge of 0 isn't plain r²SCAN's, whose self-interaction tends to spread a carrier. The trapped electron's energy is taken from its orbital, as calculated in the same structure without that carrier. Not all of that study's levels are settled.", "At a charge of +1, it has 4 P at 2.54 Å, where Ga had 4 P at 2.36 Å. At a charge of 0, with one unpaired electron and 67% of the atoms' spin on four P and one Pb, it has 4 P at 2.60 Å, where Ga had 4 P at 2.36 Å. At a charge of −1, it has 4 P at 2.66 to 2.93 Å, where Ga had 4 P at 2.36 Å, and lies 0.6 Å off the site, and one P atom has moved 1.2 Å away from the defect's site.", "The defect's own relaxation in DD-RSH-CAM gained 0.01 eV at +1, 0.01 eV at 0 and 0.02 eV at −1. With self-interaction taken out, the study in r²SCAN traps an electron 0.81 eV from the conduction-band bottom, at a charge of 0. Methods can differ by half an eV or more on such a carrier, even on one structure.", "Of that relaxation, 0.04 eV is the correction for the cell's size, mostly for the ions' polarisation beyond it. The motion and its forces are only those within the cell. By the forces that set off that motion, the phonons' mean energy is 38 meV, and so the Huang–Rhys factor is 6.0. That makes the band 0.22 eV wide at half its height in the cold, and 0.28 eV at 300 K. The two states' parabolas cross 2.6 eV up, which is the classical barrier to capture without light. Any error in DD-RSH-CAM's gap passes into these energies. Stiff modes rule the phonons' mean energy, so the Huang–Rhys factor is a lower bound. This hybrid's light, as it's calculated here, wasn't checked against measurement.", "The charge 0 is stable by only 0.11 eV, which is within this method's error, so it may not be stable at all."]}, "run_times": ["HSE06 single point, with a search for lower states, in our DFT code, 2 runs (54 atoms): 87 to 171 s each on 8 vCPUs (AMD EPYC, Intel Xeon).", "HSE06 relaxation, with a search for lower states, in our DFT code, 6 runs (54 atoms): 44 to 922 s each on 8 vCPUs (AMD EPYC, Intel Xeon).", "HSE06 band edges of the host in our DFT code (2 atoms): 6 s on 16 vCPUs (AMD EPYC).", "DD-RSH-CAM single point, with a search for lower states, in our DFT code, 2 runs (54 atoms): 125 to 235 s each on 8 vCPUs (AMD EPYC, Intel Xeon).", "DD-RSH-CAM relaxation, with a search for lower states, in our DFT code, 6 runs (54 atoms): 57 to 494 s each on 8 vCPUs (AMD EPYC, Intel Xeon).", "DD-RSH-CAM band edges of the host in our DFT code (2 atoms): 6 s on 16 vCPUs (AMD EPYC).", "HSE06 single point of a reference in our DFT code, 2 runs (1 to 4 atoms): 15 to 23 s each on 8 vCPUs (AMD EPYC).", "r²SCAN single point, with a search for lower states, in our DFT code, 4 runs (54 atoms): 28 to 39 s each on 8 vCPUs (AMD EPYC, Intel Xeon).", "r²SCAN single point of a reference in our DFT code, 2 runs (1 to 4 atoms): 6 s each on 8 vCPUs (AMD EPYC)."]}